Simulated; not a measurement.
{"formula": "SrBi2O6", "space_group": "P-31m", "property": "orbital make-up of the electronic states", "method": {"name": "r²SCAN, with Löwdin's projections of the states", "program": "our DFT code", "known_error": "In our tests on 61 crystals, our DFT code and VASP agreed within 0.05 eV on a centre and 1 point on a share nine times in ten, but another choice of orbitals often changes a share by 10 to 60% of itself, and typically moves a centre by 0.1 eV, or by 0.3 for an early metal's d and 0.7 for a metal's p."}, "notes": ["Our DFT code projects the states on free atoms' orbitals, made orthogonal by Löwdin's method, and our own script averages over energy, so counts and shares are approximate.", "A shell's centre is the mean energy of the middle 80% of its filled states, over all its element's atoms, and its marks are the means around their 10% and 90% points. Its count includes its share of the bonds, so a formally empty shell has one too.", "What a shell has below the lowest energy that is counted, as in the 2s bands of N, O and F, is left out, so its count can be short.", "Energies are from the valence-band top, and states are counted down to −12 eV, or −17 for Bi 6s. A shell may have gaps between its marks, so its centre is a mean and needn't be a level. Weight in a distant band can pull a mark far out, and the centre too.", "The shares of the highest filled and the lowest empty state are means over any states that are degenerate with them. Those within 0.3 eV can differ, since a flatter band nearby can outweigh that state.", "The rest of the states lies in shells that aren't named, such as most elements' outer s, or in no orbital, as between the atoms. Most metals' empty p shells aren't projected on, so their neighbours' counts and shares take in part of that weight.", "The empty d shell of Sr is projected on for the shares, and not for the counts.", "The d shell of Sr is wide enough to take in part of the neighbours' states, so its weight in the filled states can be too high.", "These states are calculated without spin–orbit coupling, which would split Bi 6p.", "The remaining notes are on the crystal's structure and ground state.", "The gap in r²SCAN is typically 20 to 30% too narrow, by our tests."], "caution": "The crystal's structure or ground state is in some doubt; see the notes after the results.", "structure": {"cell": {"a": 5.571, "c": 5.368}, "sites": [["Sr", "1a", 0, 0, 0], ["Bi", "2d", "1/3", "2/3", 0.5], ["O", "6k", 0.3707, 0, 0.283]], "relaxed_in": "r²SCAN", "starting_structure": "a measured one from the Crystallography Open Database"}, "values": {"filled_shells": {"Bi 6s": {"electrons_per_atom": 1.0, "centre_eV": -8.2, "lower_mark_eV": -9.3, "upper_mark_eV": -7.0}, "Bi 6p": {"electrons_per_atom": 1.1, "centre_eV": -3.35, "lower_mark_eV": -4.1, "upper_mark_eV": -2.0}, "O 2p": {"electrons_per_atom": 5.0, "centre_eV": -1.43, "lower_mark_eV": -4.3, "upper_mark_eV": -0.2}}, "shares_within_0.3_eV_of_the_valence_band_top_percent": {"O 2p": 97, "Sr 4d": 1, "the rest": 2}, "shares_within_0.3_eV_of_the_conduction_band_bottom_percent": {"O 2p": 48, "Bi 6s": 24, "the rest": 28}, "shares_of_the_highest_filled_state_percent": {"O 2p": 98, "Sr 4d": 1, "the rest": 1}, "shares_of_the_lowest_empty_state_percent": {"O 2p": 45, "Bi 6s": 23, "the rest": 32}}, "ground_state": {"method": "r²SCAN", "program": "our DFT code", "energy_above_hull_meV_per_atom": 21, "magnetic_order": "none"}, "notes_on_the_results": {"notes": ["The remaining notes are on the crystal's structure and ground state.", "Learned potentials relaxed some other structures of this formula and put them higher, and DFT didn't calculate them, so one may still be lower."]}, "run_times": {"this_property": ["Our DFT code, r²SCAN single point with density of states, 2 runs (9 atoms, 5×5×5 k-mesh, 1,584-point k-mesh for the density of states): 6 to 10 s each on 16 vCPUs (AMD EPYC).", "Of these, the runs added for the analysis of the shells used 2.7 vCPU-minutes.", "Of these, the runs added for the analysis of the band edges used 96 vCPU-seconds."]}}